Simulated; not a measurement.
{"formula": "CoCr3(PO4)6", "space_group": "P1", "property": "orbital make-up of the electronic states", "method": {"name": "r²SCAN+U (U = 2.3 eV on Co and 1 eV on Cr), with Löwdin's projections of the states", "program": "our DFT code", "known_error": "In our tests on eleven compounds of Cr to Ni, VASP's U, which acts on other orbitals than our DFT code's, gave the d states 1 to 9 points more of the valence edge, in one made the lowest empty state another band's, and moved the d states' centre up by up to 0.4 eV and the anion's p down by up to 0.6 in the five where those were compared, while another choice of orbitals often changes a share by 10 to 60% of itself."}, "notes": ["Our DFT code projects the states on free atoms' orbitals, made orthogonal by Löwdin's method, and our own script averages over energy, so counts and shares are approximate.", "A shell's centre is the mean energy of the middle 80% of its filled states, over all its element's atoms, and its marks are the means around their 10% and 90% points. Its count includes its share of the bonds, so a formally empty shell has one too.", "What a shell has below the lowest energy that is counted, as in the 2s bands of N, O and F, is left out, so its count can be short.", "Energies are from the Fermi level, and states are counted down to −12 eV. A shell may have gaps between its marks, so its centre is a mean and needn't be a level. Weight in a distant band can pull a mark far out, and the centre too.", "The U lowers the filled states of the shell that it acts on and raises the empty ones, so these figures depend on its size.", "Densities of states are of both spins, and are converged to about 5%, except beside narrow peaks and in dips. Those at the Fermi level are averaged over about 0.1 eV, so beside a steep edge they take in its tail.", "The rest of the states lies in shells that aren't named, such as most elements' outer s, or in no orbital, as between the atoms. Most metals' empty p shells aren't projected on, so their neighbours' counts and shares take in part of that weight.", "The remaining notes are on the crystal's structure and ground state.", "r²SCAN+U can choose the wrong magnetic order, or give one to a crystal that really has none.", "With a U, an order of the d orbitals can distort a crystal far more than it really does."], "caution": "The crystal's structure or ground state is in some doubt; see the notes after the results.", "values": {"filled_shells": {"Co 3d": {"electrons_per_atom": 6.7, "centre_eV": -5.03, "lower_mark_eV": -7.5, "upper_mark_eV": -1.4}, "Cr 3d": {"electrons_per_atom": 3.9, "centre_eV": -3.8, "lower_mark_eV": -7.3, "upper_mark_eV": -0.6}, "P 3p": {"electrons_per_atom": 1.0, "centre_eV": -5.38, "lower_mark_eV": -7.0, "upper_mark_eV": -2.2}, "O 2p": {"electrons_per_atom": 4.9, "centre_eV": -3.26, "lower_mark_eV": -7.1, "upper_mark_eV": -0.8}}, "mean_states_per_eV_per_atom_in_ranges_from_the_fermi_level": {"−1.5 to 0 eV": 0.62, "−0.3 to 0 eV": 0.34, "0 to 0.3 eV": 0.21, "0 to 1.5 eV": 0.13}, "shares_at_the_fermi_level_percent": {"O 2p": 70, "Cr 3d": 25, "Co 3d": 2, "P 3p": 1, "the rest": 3}}, "structure": {"cell": {"a": 8.197, "b": 8.204, "c": 8.567, "alpha": 90.14, "beta": 118.36, "gamma": 119.88}, "sites": [["Co", "1a", 0, 0, 0], ["Cr", "1a", 0.0093, 0.5026, 0.51], ["Cr", "1a", 0.5593, 0.7746, 0.3453], ["Cr", "1a", 0.5721, 0.279, 0.8618], ["P", "1a", 0.0646, 0.8868, 0.6807], ["P", "1a", 0.0668, 0.667, 0.1789], ["P", "1a", 0.5027, 0.6069, 0.6816], ["P", "1a", 0.5063, 0.3911, 0.1766], ["P", "1a", 0.778, 0.1056, 0.1763], ["P", "1a", 0.7898, 0.1715, 0.6803], ["O", "1a", 0.0135, 0.8193, 0.1534], ["O", "1a", 0.0355, 0.8702, 0.8441], ["O", "1a", 0.1079, 0.6365, 0.3691], ["O", "1a", 0.1236, 0.738, 0.6648], ["O", "1a", 0.2578, 0.0908, 0.7107], ["O", "1a", 0.2755, 0.5256, 0.6616], ["O", "1a", 0.2867, 0.7397, 0.1901], ["O", "1a", 0.3297, 0.1908, 0.1617], ["O", "1a", 0.4546, 0.5449, 0.1992], ["O", "1a", 0.473, 0.6314, 0.4953], ["O", "1a", 0.5288, 0.4071, 0.0098], ["O", "1a", 0.56, 0.4537, 0.7208], ["O", "1a", 0.596, 0.1256, 0.0206], ["O", "1a", 0.6181, 0.1513, 0.7197], ["O", "1a", 0.652, 0.9031, 0.1965], ["O", "1a", 0.655, 0.005, 0.4973], ["O", "1a", 0.6677, 0.8015, 0.8374], ["O", "1a", 0.7327, 0.4651, 0.3564], ["O", "1a", 0.8523, 0.8313, 0.4969], ["O", "1a", 0.8892, 0.4675, 0.0243], ["O", "1a", 0.9021, 0.3726, 0.6494], ["O", "1a", 0.9031, 0.2626, 0.3604], ["O", "1a", 0.9503, 0.1289, 0.1382], ["O", "1a", 0.9804, 0.1681, 0.8363]], "relaxed_in": "r²SCAN+U (U = 2.3 eV on Co and 1 eV on Cr)", "starting_structure": "a calculated one from the Alexandria database"}, "ground_state": {"method": "r²SCAN+U", "program": "our DFT code", "energy_above_hull_meV_per_atom": 108, "magnetic_order": "ferromagnetic", "kind_of_order_is_decided_in_this_method": false}, "notes_on_the_results": {"notes": ["Within 1.5 eV of the Fermi level the density of states, per eV and atom and averaged over about 0.1 eV, is highest (0.79) at −0.75 eV. Unaveraged, it is under 0.002, as in a gap or a very light band, from about +0.68 to +1.48 eV.", "The remaining notes are on the crystal's structure and ground state.", "The crystal's relaxation began in space group R3 with 34 atoms in the primitive cell, and didn't keep that symmetry.", "The electrons with a U may settle in several states, and this is the lowest that a search found in this cell.", "The crystal comes out as a metal with its U, which suits insulators: a U favours moments, and an order of charges or orbitals that would open a gap can be missed."]}, "run_times": {"this_property": ["Our DFT code, r²SCAN+U single point with density of states (34 atoms, 180 k-points, 990-point k-mesh for the density of states, spin-polarised): 24 min on 16 vCPUs (AMD EPYC)."]}}